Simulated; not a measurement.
{"formula": "ScPdSn", "space_group": "P-62m", "property": "optical response and colour of a metal", "method": {"name": "r²SCAN", "program": "dft", "known_error": "In our tests on 21 metals, its reflectance near 633 nm missed the measured one by 4 percentage points in the median, but by 19 to 28 in copper, TiN and AuAl₂, and in an earlier test by 38 in VN."}, "notes": ["The spectrum is that of independent particles, without local fields or spin–orbit coupling. The free electrons' damping isn't calculated, but taken as 0.1 eV. The transitions between bands are smeared by 0.1 eV, and their lifetimes, which would smooth peaks and dips, are left out.", "A reflectance is a flat surface's at normal incidence, and the colour is that of its mirror reflection in daylight. They and ε are means over polarisations. The film is free-standing and has that mean ε, and the sunlight is AM1.5G. The sphere is far smaller than the wavelength, and a value for a range is a mean over photon energy.", "The lowest plasmon is taken as the first energy at which ε₁ rises through zero with an ε₂ under 2, or under 5 if that zero is sharp. The strongest peak of energy loss can lie far higher. Over 8 eV ε₁ often grazes zero, so the plasmon can be many eV wide, and another zero could have counted. Its energy hasn't been tested against measurement."], "structure": {"cell": {"a": 6.971, "c": 4.243}, "sites": [["Sc", "3f", 0.4373, 0, 0], ["Pd", "3g", 0.755, 0, 0.5], ["Sn", "1a", 0, 0, 0], ["Sn", "2d", "1/3", "2/3", 0.5]], "relaxed_in": "r²SCAN", "starting_structure": "a guess, made by putting other elements into a known structure and scaling its cell"}, "values": {"unscreened_plasma_energy_of_free_electrons_eV": 3.53, "least_unscreened_plasma_energy_over_polarisations_eV": 2.87, "polarisation_of_plasmon_and_onset": "along c", "lowest_plasmon_eV": 14.39, "interband_onset_eV": null, "reflectance_percent": {"450 nm": 43, "550 nm": 49, "633 nm": 49, "650 nm": 49}, "permittivity_at_633_nm": {"ε1": 3.0, "ε2": 17}, "interband_ε2": {"0.5 eV": 35, "0.75 eV": 25, "1 eV": 17, "1.25 eV": 18, "1.5 eV": 17, "2 eV": 17, "3 eV": 11, "5 eV": 8.9}, "colour_CIELAB": {"L*": 75, "a*": -2, "b*": 5, "C*": 5}, "sunlight_absorbed_by_an_opaque_piece_percent": 49, "daylight_through_a_10_nm_film_percent": 27, "width_of_hyperbolic_range_eV": 0.0, "absorption_of_a_small_sphere_in_water_um2_per_um3": {"400 to 700 nm": 17, "700 to 1350 nm": 6.8}, "mean_interband_ε2_from_800_to_2500_nm": 21}, "ground_state": {"method": "r²SCAN", "program": "dft", "energy_above_hull_meV_per_atom": 69, "magnetic_order": "none"}, "notes_on_the_results": {"notes": ["The free electrons' plasma energy is 3.53 eV (2.9 across c and 4.6 along c). The plasmon is given for light polarised along c, where the crystal conducts best. That polarisation's ε₁ first rises through zero at 1.30 eV, but with an ε₂ of 16 that is too damped to count as a plasmon. The lowest zero that is sharp, or has little loss, is the plasmon at 14.39 eV.", "For light polarised along c, the ε₂ of the transitions between bands is already over 1 at 0.3 eV, the lowest energy that is looked at, so no onset is given. A clear window, in which it stays under 1 just above the plasmon, is looked for only where the plasmon lies under 5 eV.", "At 633 nm, by axis, ε is 4.8 + 19i across c and −0.39 + 14i along c.", "The absorption of a small sphere of it in water has no strong, clear peak between 0.5 and 5 eV, but rises to 50 μm² per μm³ by 5 eV. The sphere's plasmon needs ε₁ near −3.5 and a small ε₂.", "From 3.67 eV to 4.67 eV, ε₁ is negative for one polarisation and positive for another, and that is the widest of several such stretches. But to count as hyperbolic it has to be larger in size than ε₂ in both, and no such range is 0.05 eV wide. Within that stretch it comes nearest at 4.28 eV, where ε is 1.8 + 8.9i across c and −1.9 + 9.4i along c.", "The remaining notes are on the crystal's structure and ground state.", "The crystal lies 69 meV per atom above another structure of this formula, one from the Materials Project in space group P-62c."]}, "run_times": {"this_property": ["r²SCAN single point with independent-particle optics (9 atoms, 490 k-points, 148 bands, k·p interpolation between the k-points): 2.5 min on 4 vCPUs (Intel Xeon)."]}}